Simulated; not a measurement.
{"formula": "Ba4Ti3O10", "space_group": "Fmm2", "property": "point defect", "of": {"defect": "F on O's site", "site": ["O", "8c", 0, 0.2036, 0.5152]}, "method": {"name": "HSE06 supercell at one k-point, with the atoms held where r²SCAN left them after a search in PBEsol, and corrected for its size", "program": "VASP 6.6.1, with our DFT code for the band gap and the permittivities, and pydefect 0.10.1 for the correction", "known_error": "Twenty donors' levels were 0.13 eV from measured ones on average, but the eight deeper than 0.1 eV were 0.3 off and the worst 1.2."}, "notes": ["Only the nearest neighbours are listed, so longer bonds may be left out.", "In such a compound of Ti, HSE06's gap may be too wide as well as too narrow, and the levels' depths err with it.", "The remaining notes are on the crystal's structure and ground state.", "The gap in r²SCAN is typically 20 to 30% too narrow, by our tests."], "caution": "Some of these results are doubtful; see the notes after them.", "structure": {"cell": {"a": 5.701, "b": 29.168, "c": 5.722}, "sites": [["Ba", "8c", 0, 0.0677, 0], ["Ba", "8c", 0, 0.2016, 0.0016], ["Ti", "4a", 0, 0, 0.4855], ["Ti", "8c", 0, 0.1374, 0.4879], ["O", "8c", 0, 0.068, 0.5158], ["O", "8c", 0, 0.2036, 0.5152], ["O", "8d", 0.244, 0, 0.2691], ["O", "16e", 0.2446, 0.1369, 0.2669]], "relaxed_in": "r²SCAN", "starting_structure": "a calculated one from the Materials Project"}, "values": {"host_band_gap_eV": 3.84, "stable_charges": [1, 0], "further_charges_may_be_stable": true, "transition_levels": [{"charges": "+1/0", "above_valence_band_eV": null, "below_conduction_band_eV": null}]}, "ground_state": {"method": "r²SCAN", "program": "our DFT code", "energy_above_hull_meV_per_atom": 3, "magnetic_order": "none"}, "notes_on_the_results": {"notes": ["Charges from +1 to −1 were calculated, in a supercell of 85 atoms whose images lie 9.0 Å apart. There, at one mean-value k-point, away from Γ, VASP relaxed eleven defect structures with PBEsol, and then, with r²SCAN, the best at each charge that the defect held. A relaxation stops, often at its first step in the second functional, once it is predicted to gain under 4 meV more in the first or 8 meV in the second, and that gain is counted. One that runs out of steps may have up to 50 meV left. The size correction (after Kumagai and Oba) uses a static permittivity of 29 to 44 by axis. Of three sites it is on the one that is lowest at a charge of +1, by 0.05 and 0.12 eV in PBEsol. Its other charges were started only there, and on another site its levels may differ. Of the four sites that O has, only three were calculated.", "VASP then ran HSE06 on three of the defect's structures and on the perfect cell, with the atoms held. Those are the states that were stable in r²SCAN or might become so, and the hybrid hasn't tested any other charge. The valence-band top is the perfect cell's highest level, moved by r²SCAN's step from its k-point to the true top, and the gap of 3.8 eV is HSE06's by our DFT code.", "As the Fermi level rises through the gap, the defect's charge goes from +1 to 0. (+1/0) isn't settled: at a charge of 0, the study in r²SCAN, with self-interaction taken out, traps its electron, and the hybrid binds it less than that study does, and by under 0.6 eV if at all, on a structure from that study. It isn't known whether the defect can turn negative.", "Counting from the valence-band top, the study from r²SCAN's energies, in the same gap, has (+1/0) at 3.37 eV.", "At a charge of +1, it has 1 Ti at 2.33 Å and 5 Ba at 2.64 to 2.94 Å, where O had 1 Ti at 1.94 Å and 5 Ba at 2.77 to 2.94 Å.", "At a charge of −1 the extra electrons spread widely from each of the search's usual starting structures that settled in PBEsol, whose conduction band lies too low. So three distorted starting structures were relaxed again at a k-point where that band lies 0.19 eV higher. None gave a settled structure with those electrons localised in the gap. A DX centre isn't ruled out.", "These further numbers aren't settled. A state at a charge of 0 isn't counted, since a carrier is bound less than in r²SCAN with its self-interaction taken out. If it is counted, then by HSE06's own states, at +1 and 0, (+1/0) lies 0.30 eV below the conduction-band bottom."]}, "run_times": {"this_property": ["Our DFT code, r²SCAN single point (17 atoms, 40 k-points): 17 s on 4 vCPUs (AMD EPYC).", "Our DFT code, HSE06 single point with band energies (17 atoms, 49 k-points, bands at 4 k-points): 2.2 min on 16 vCPUs (AMD EPYC).", "Our DFT code, r²SCAN single point with band energies (17 atoms, 81 k-points, bands at 4 k-points): 24 s on 4 vCPUs (AMD EPYC).", "Our DFT code, r²SCAN DFPT Γ-point phonons, permittivity and Born charges with their ground state (17 atoms, 60 k-points, further k-points of its own for the field's response): 45 s on 16 vCPUs (AMD EPYC).", "pydefect, finite-size charge corrections, 14 runs: 2 to 5 s each on 4 vCPUs (AMD EPYC), summing to 36 s.", "Its runs, timed or not, include those on the perfect crystal, and the semilocal search for the defect's structures."]}}